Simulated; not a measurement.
{"formula": "C15H15NO3S", "space_group": "P-1", "property": "relaxed structure and formation energy", "method": {"name": "r²SCAN+rVV10", "program": "dft", "known_error": "On molecular and organic crystals with hydrogen in our tests, none with a Hubbard U, it put 14 formation energies 0.1 eV per atom below their measured enthalpies, and made volumes 5% too small, on average. Its competing phases and elements may have used any of our builds. Put on one zero, their energies agreed within 0.13 meV per atom in nine of ten, but about one magnetic run in fifty ended in another state."}, "notes": ["The hull is built from a list of measured and predicted phases of these elements, in the same method. Most of those were relaxed by a learned potential and then loosely by DFT, which in a few left the potential's cell as it was.", "The formation energy leaves out zero-point energy, which matters with so much hydrogen, and in our tests those of compounds rich in N–H bonds lay 0.06 to 0.19 eV per atom below their measured enthalpies.", "The cohesive energy is relative to free atoms, and not to free molecules.", "An organic compound can lie far above the hull and still keep, since its bonds change only over high barriers.", "The groups are judged by their atoms' distances, and leave out bonds to metals.", "A label such as C1 counts that element's sites, in the structure's order.", "The formation energy is relative to graphite, H₂ molecules, O₂ molecules, N₂ molecules and orthorhombic S₈.", "Our list of phases has no other structure of this formula, so none was compared.", "In a crystal of molecules, the gap in r²SCAN+rVV10 was typically 35 to 45% narrower than by G₀W₀ in our tests."], "structure": {"cell": {"a": 6.35, "b": 10.281, "c": 10.626, "alpha": 81.35, "beta": 72.67, "gamma": 84.3}, "sites": [["C", "2i", 0.0075, 0.1747, 0.0192], ["C", "2i", -0.014, 0.5117, 0.7343], ["C", "2i", 0.0027, 0.3918, 0.8303], ["C", "2i", 0.1507, 0.7038, 0.1456], ["C", "2i", 0.1473, 0.8129, 0.0517], ["C", "2i", 0.1569, 0.2714, 0.9965], ["C", "2i", 0.1582, 0.3817, 0.9019], ["C", "2i", 0.1683, 0.8983, 0.5992], ["C", "2i", 0.2387, 0.9956, 0.6525], ["C", "2i", 0.2921, 0.7792, 0.5863], ["C", "2i", 0.3144, 0.4874, 0.8847], ["C", "2i", 0.4275, 0.9729, 0.6961], ["C", "2i", 0.4538, 0.1489, 0.316], ["C", "2i", 0.5018, 0.0757, 0.7569], ["C", "2i", 0.4823, 0.7545, 0.6278], ["H", "2i", -0.0085, 0.9095, 0.9061], ["H", "2i", 0.0206, 0.9135, 0.5666], ["H", "2i", 0.1465, 0.0903, 0.6598], ["H", "2i", 0.2711, 0.692, 0.2009], ["H", "2i", 0.2662, 0.8873, 0.0331], ["H", "2i", 0.2725, 0.2644, 0.055], ["H", "2i", 0.2371, 0.5859, 0.8694], ["H", "2i", 0.3018, 0.4604, 0.6156], ["H", "2i", 0.3071, 0.1692, 0.2824], ["H", "2i", 0.3687, 0.4807, 0.9735], ["H", "2i", 0.3191, 0.9169, 0.2804], ["H", "2i", 0.4219, 0.1723, 0.7375], ["H", "2i", 0.4197, 0.3378, 0.3828], ["H", "2i", 0.4613, 0.4784, 0.8004], ["H", "2i", 0.4611, 0.0502, 0.8649], ["O", "2i", 0.0193, 0.7041, 0.4739], ["O", "2i", 0.1744, 0.4108, 0.2494], ["O", "2i", 0.4085, 0.6148, 0.4102], ["N", "2i", 0.1696, 0.5271, 0.6246], ["S", "2i", 0.216, 0.6587, 0.5105]], "relaxed_in": "r²SCAN+rVV10", "before_relaxation": {"source": "a measured one from the Crystallography Open Database", "space_group": "P-1", "cell": {"a": 6.41, "b": 10.433, "c": 11.258, "alpha": 79.17, "beta": 74.34, "gamma": 85.15}, "sites": [["C", "2i", 0.0017, 0.1842, 0.0106], ["C", "2i", 0.0092, 0.5173, 0.7277], ["C", "2i", 0.0191, 0.3975, 0.8228], ["C", "2i", 0.131, 0.698, 0.1575], ["C", "2i", 0.1383, 0.8045, 0.064], ["C", "2i", 0.1505, 0.278, 0.9924], ["C", "2i", 0.1634, 0.3875, 0.8978], ["C", "2i", 0.1662, 0.8892, 0.5973], ["C", "2i", 0.2279, 0.9821, 0.6526], ["C", "2i", 0.2964, 0.778, 0.5812], ["C", "2i", 0.3194, 0.4925, 0.8825], ["C", "2i", 0.4127, 0.9638, 0.6953], ["C", "2i", 0.4604, 0.1497, 0.3212], ["C", "2i", 0.4773, 0.0629, 0.7596], ["C", "2i", 0.4848, 0.7584, 0.6211], ["H", "2i", 0.004, 0.8878, 0.9259], ["H", "2i", 0.0389, 0.9012, 0.5714], ["H", "2i", 0.1434, 0.0584, 0.6612], ["H", "2i", 0.2268, 0.6898, 0.2077], ["H", "2i", 0.238, 0.8687, 0.0514], ["H", "2i", 0.2442, 0.2687, 0.044], ["H", "2i", 0.2492, 0.5765, 0.8663], ["H", "2i", 0.286, 0.474, 0.613], ["H", "2i", 0.3358, 0.1635, 0.2926], ["H", "2i", 0.3659, 0.485, 0.9578], ["H", "2i", 0.3708, 0.9218, 0.2738], ["H", "2i", 0.3955, 0.1432, 0.7458], ["H", "2i", 0.4272, 0.316, 0.3911], ["H", "2i", 0.4429, 0.4831, 0.8136], ["H", "2i", 0.4482, 0.0302, 0.8479], ["O", "2i", 0.0303, 0.7018, 0.4728], ["O", "2i", 0.1346, 0.4003, 0.2577], ["O", "2i", 0.4097, 0.6209, 0.4184], ["N", "2i", 0.1788, 0.5282, 0.6204], ["S", "2i", 0.2232, 0.6591, 0.51]]}}, "values": {"formation_energy_eV_per_atom": -0.189, "energy_above_hull_meV_per_atom": 192, "cohesive_energy_eV_per_atom": 4.96, "band_gap_eV": 3.97, "gap_is_direct": false, "least_direct_gap_eV": 4.0, "density_g_per_cm3": 1.47, "volume_Å3_per_atom": 9.34, "magnetic_order": "none", "covalent_groups_of_non_metals_per_formula_unit": {"C15H15NO3S": 1}, "dimensions_of_bonding": 0, "is_polar": false, "nearest_neighbours_Å": {"H–N": 1.02, "C–H": 1.08, "C–O": 1.22, "C–C": 1.38, "O–S": 1.43}, "neighbours": {"C1, C4, C5, C6, C8, C9, C13 and C15": "1 H at 1.08 to 1.09 Å and 2 C at 1.38 to 1.40 Å (C–C–C 119 to 121°)", "C2": "1 O at 1.22 Å, 1 N at 1.38 Å and 1 C at 1.49 Å", "C3, C7 and C12": "3 C at 1.40 to 1.50 Å", "C10": "2 C at 1.39 Å (121° apart) and 1 S at 1.75 Å", "C11 and C14": "3 H at 1.09 Å and 1 C at 1.50 Å", "H1, H2, H3, H4, H5, H6, H7, H9, H10, H11, H12, H13, H14 and H15": "1 C at 1.08 to 1.09 Å", "H8": "1 N at 1.02 Å, facing 1 O at 1.88 Å (N–H···O 162°)", "O1 and O3": "1 S at 1.43 to 1.45 Å", "O2": "1 C at 1.22 Å", "N": "1 H at 1.02 Å, 1 C at 1.38 Å and 1 S at 1.66 Å (C–N–S 126°)", "S": "2 O at 1.43 and 1.45 Å (119° apart), 1 N at 1.66 Å and 1 C at 1.75 Å"}, "lowest_mixture_of_other_formulas": [{"formula": "C", "share_of_atoms": 0.393}, {"formula": "H2O", "space_group": "R-3", "share_of_atoms": 0.257, "formation_energy_eV_per_atom": -1.067, "structure_is_from": "the Materials Project"}, {"formula": "CH4", "space_group": "I-43m", "share_of_atoms": 0.179, "formation_energy_eV_per_atom": -0.258, "structure_is_from": "the Materials Project"}, {"formula": "(NH4)2S", "space_group": "Fm-3m", "share_of_atoms": 0.118, "formation_energy_eV_per_atom": -0.377, "structure_is_from": "OQMD"}, {"formula": "(NH4)2S5", "space_group": "P2_1/c", "share_of_atoms": 0.054, "formation_energy_eV_per_atom": -0.3, "structure_is_from": "the Materials Project"}], "energy_above_that_mixture_meV_per_atom": 192}, "measured": ["Measured at 299 K: a = 6.410 Å, b = 10.433 Å, c = 11.258 Å, α = 79.17°, β = 74.34° and γ = 85.15° (Gowda et al., Acta Crystallographica E, 2010; COD 2226048). The relaxed volume is 8.2% smaller. In the measured cell, the relaxed fractional coordinates put every atom but H within 0.28 Å of its measured place, and every H within 0.35 Å. A measured place of H is often rough, above all where it was found with X-rays, which hardly see H and put it too near the atom that it is bonded to."], "notes_on_the_results": {"notes": ["DFT reaches this structure both by itself and after a learned potential has taken the relaxation's first steps. No distortion of lower symmetry was looked for, except any that an order of spins or orbitals brings, so the crystal may be unstable against one.", "Its volume ends 8% smaller than in the measured structure from which it began. The calculation leaves out thermal and zero-point expansion.", "The strongest bonds, judged by their lengths, form separate C₁₅H₁₅O₃NS groups, and the shortest contact between those is H–O at 1.88 Å. Between atoms other than H it is O–N at 2.87 Å.", "No moments survive from a start with parallel spins.", "The band gap is indirect, from Γ to the zone-boundary point k = (0.5, 0, 0). The least direct gap lies at the zone-boundary point k = (0.5, 0, 0). Here k is in the reciprocal axes of the conventional cell."]}, "run_times": {"relaxation_and_ground_state": ["The learned potential PET-MAD, first guess at the structure, which DFT may not use (70 atoms): 69 s on 4 vCPUs (AMD EPYC).", "r²SCAN+rVV10 single point, 2 runs (70 atoms, 16 k-points, spin-polarised): 12 to 36 s each on 16 vCPUs.", "r²SCAN+rVV10 relaxation, 5 runs (70 atoms): from 12 s (12 k-points, 2 steps) to 46 s (16 k-points, 15 steps) on 16 vCPUs, summing to 1.8 min.", "r²SCAN+rVV10 single point with band energies, 2 runs (70 atoms, 16 k-points): 19 s (bands at 47 k-points) and 21 s (bands at 86 k-points) on 16 vCPUs (AMD EPYC).", "Together these used 57 vCPU-minutes."]}}